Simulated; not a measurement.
{"formula": "BaCa3Mg8", "space_group": "R3m", "property": "electric field gradients and quadrupole couplings", "method": {"name": "r²SCAN", "program": "dft", "known_error": "In our tests on 74 crystals, 83 quadrupole couplings of various elements lay typically 10% from the measured ones, and within 25% four times in five, though small ones can be far off."}, "caution": "Some of these results are doubtful; see the notes after them.", "structure": {"cell": {"a": 6.311, "c": 31.041}, "sites": [["Ba", "3a", 0, 0, 0], ["Ca", "3a", 0, 0, 0.1261], ["Ca", "3a", 0, 0, 0.4991], ["Ca", "3a", 0, 0, 0.6224], ["Mg", "3a", 0, 0, 0.3114], ["Mg", "3a", 0, 0, 0.8124], ["Mg", "9b", 0.1656, 0.8344, 0.3978], ["Mg", "9b", 0.1681, 0.8319, 0.8933]], "relaxed_in": "r²SCAN", "starting_structure": "a calculated one from the Alexandria database"}, "values": {"sites": null}, "ground_state": {"method": "r²SCAN", "program": "dft", "energy_above_hull_meV_per_atom": 16, "magnetic_order": "none"}, "notes_on_the_results": {"notes": ["The gradients are for atoms at rest. Vzz is the tensor's principal value of largest size, in 10²¹ V/m², and η its asymmetry. C_Q is the size of eQVzz/h, for ²⁵Mg, which has spin 5/2 and Q = +199 mb (Stone, IAEA, INDC(NDS)-0833, 2021). A site's number counts its element's sites in the structure's order. None is given as a value, since a gradient at Mg didn't settle.", "The gradient at Mg1 didn't settle, since its Vzz of about −0.15 changes by 0.04 on a coarser mesh of k-points.", "At Mg2, Vzz = −0.050 along c and η = 0, so ²⁵Mg has C_Q = 0.240 MHz and its highest NQR line at 0.072 MHz. A coarser mesh of k-points changes it by 67%.", "At Mg3, Vzz = +0.112 at 75° to its shortest bond (to Mg) and η = 0.09, so ²⁵Mg has C_Q = 0.540 MHz and its highest NQR line at 0.162 MHz. A coarser mesh of k-points changes it by 30%.", "The gradient at Mg4 didn't settle, since its Vzz of about −0.16 changes by 0.05 on a coarser mesh of k-points.", "Vzz at other sites: Ba −1.54, Ca1 +0.07, Ca2 +0.29, Ca3 +0.06. Vzz at Ca1 and Ca3 is unsure, since it changes much with the k-points.", "At another element's site that isn't called unsure, a coarser mesh of k-points may change the gradient by up to a quarter, or by 0.04 × 10²¹ V/m² where it is small."]}, "run_times": {"this_property": ["r²SCAN single point with electric field gradients (12 atoms, 500 k-points): 12 s on 16 vCPUs (AMD EPYC).", "r²SCAN single point with electric field gradients (12 atoms, 256 k-points): 27 s on 4 vCPUs (AMD EPYC).", "Together these used 5.0 vCPU-minutes."]}}